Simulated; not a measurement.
{"film": "amorphous In–Ga–Zn oxide (In:Ga:Zn = 1:3:2)", "defect": "an added water molecule", "series": "Water molecules in amorphous In–Ga–Zn oxide (In:Ga:Zn = 1:3:2), from site to site", "method": "Plane-wave PAW DFT in our DFT code, at the one k-point (¼, ¼, ¼) and at the film's own fixed lattice. r²SCAN found the structures, with the middle of a smooth cutoff at 330 eV in the searches and then at 540 eV. HSE06, DD-PBE0 and HISS are single points at those structures, at 510 eV. DD-PBE0 has 1/ε∞ = 0.294 of exact exchange, by the film's calculated ε∞, and HISS is a double range-separated hybrid. An even number of electrons was relaxed without spin, and then tested for a lower magnetic state in r²SCAN, but not in the hybrids. \"HSE06, relaxed\" is no single point, but has each structure converged again in HSE06. At each charge DFT relaxed starting structures about the site. Where a first round of those gave a form of the wanted sort, with an even number of electrons, a learned potential proposed more. The lowest form of that sort was taken, which needn't be the lowest in the cell. Where hops were searched, it then settled, step by step, into any lower minimum that it reaches with its charge kept, either over less than 0.2 eV or, if that minimum is no hop away, by a way no higher than its lowest hop. The film wasn't annealed about it. Only the neutral molecule was searched, whole or split into two hydroxyls. For those, each H in turn was also tried on every O within 6 Å of the chosen one, so they needn't be neighbours. The first starts lay within about 3.5 Å of the chosen O, and were followed wherever they relaxed to. No dispersion correction was added, which would lower a molecule's energy in the film. Its turning and rattling are treated as harmonic vibrations, which is crude in a wide void. A formation energy counts from the free molecule at rest. The edges are from a 2×2×2 mesh through Γ. Electrons that spread over more than a quarter of the atoms are the band's, and give no value. Atoms' charges and spins, lengths and harmonic wavenumbers are r²SCAN's, the last with all but the defect's own atoms held. A free energy adds the ideal gases, those atoms' modes and an O₂'s spin states, less the chosen O's three modes for each O of the film that those atoms include or replace, and no other change in the film's vibrations or edges. To see whether the glass itself had relaxed, each of r²SCAN's forms was undone and relaxed, which can miss a gain. A form one hop away wasn't, and may include one. It's the end of a hop that was recorded, and others may end lower. In, Ga and Zn count as bonded to O, F or N within 2.65, 2.35 and 2.5 Å, and to Cl within 0.35 more. Two anions are bonded within 2.1 Å, or 2.3 with Cl. A metal's count of O leaves out an added O₂. Its bond to O is broken or made if it passes that length by 0.15 Å on both sides. Coordinates are in Å from the middle of the defect's anions, or from the O that has most of a lone hole, as are a form's distances to the chosen site and to other forms. The film's change leaves out any atom that is added or taken out, with its bonds.", "film's_making": "The film is modelled by 8 cubic, periodic and stoichiometric cells of 168 atoms, with no surface and no hydrogen of their own. A learned potential cooled each from a melt, at 10 K/ps from 1,900 to 700 K, at no pressure. r²SCAN relaxed the cells to zero pressure, though a cube keeps a shear stress of about 1 GPa, and aged them: it put a vacancy (neutral, and +2) or a proton at each O, or a hydride beside each metal atom, relaxed, undid that and relaxed again, and kept any form that was over 0.04 eV lower with no O–O or metal–metal bond. A wider search can still find lower ones. A sputtered or ALD film isn't made so, and its structure may differ.", "known_errors": "At 30 sites of ten such defects in three compositions, r²SCAN's search was repeated with up to twice the starts and other random shakes. Of their 55 forms, 51 kept their energy within 0.05 eV. The other four differed by 0.3 to 0.5 eV (20 to 35% of r²SCAN's mean gap), two each way, so a search can miss a lower form. In cells four times as large, relaxed again in r²SCAN at the lower cutoff and with no new search, 55 formation energies moved by 0.13 eV, and 39 levels by 0.12 (root mean squares; both about 9% of that gap). Those of charged added O, of two holes and of two trapped electrons moved by up to 0.5. At the same structures, 16 r²SCAN levels differed in VASP by 0.04 eV, and 47 formation energies by 0.08 (root mean squares; 3 and 6% of that gap).", "lab_check": "No energy or level of this defect in an amorphous film was compared with a measurement, so those and their trends with composition are unchecked. In crystals, the enthalpies of making Zn(OH)₂, GaOOH and In(OH)₃ from their metals' oxides and water vapour were compared with measured ones, at 298 K and with r²SCAN's harmonic modes. HSE06's were 20% off (0.14 eV for each H₂O; a root mean square), within our bar of 0.2 eV, DD-PBE0's 19%, HISS's 18% and r²SCAN's 6%. HSE06's changes between metals were off by 97% of the measured changes (0.2 eV), which misses our bar of 50%, mostly as it binds GaOOH's water too weakly. The other hybrids' were about as far off, and r²SCAN's by 25%.", "cell": {"atoms": "In12 Ga36 Zn24 O96", "side_Å": 12.82, "film's_density_g/cm³": 5.48}, "site": "cell 1, site 150, an O that was chosen beside its cell's widest void", "cell's_gap_eV": {"r²SCAN": 1.62, "HSE06": 2.77, "DD-PBE0": 3.9, "HISS": 3.68, "HSE06, relaxed": 2.83}, "charges": [{"charge": "0", "starting_structures": "185", "it_is": "two hydroxyls", "its_anions": [{"atom": "O", "its_metals_(and_how_many_O_each_has)": "Zn at 2.03 Å (5 O), Zn at 2.07 Å (4 O), In at 2.17 Å (6 O)", "Bader_charge_e": -1.29}, {"atom": "O", "its_metals_(and_how_many_O_each_has)": "Zn at 1.98 Å (4 O), Ga at 2.03 Å (5 O)", "Bader_charge_e": -1.31}], "hydrogen": [{"nearest_O_Å": 0.997, "next_O_Å": 1.59, "between_those_O_Å": 2.58, "nearest_O's_metals": "Zn at 1.98 Å (4 O), Ga at 2.03 Å (5 O)", "other_H_Å": 6.566, "Bader_charge_e": 0.61}, {"nearest_O_Å": 0.982, "next_O_Å": 1.88, "between_those_O_Å": 2.77, "nearest_O's_metals": "Zn at 2.03 Å (5 O), Zn at 2.07 Å (4 O), In at 2.17 Å (6 O)", "other_H_Å": 6.566, "Bader_charge_e": 0.63}], "from_the_chosen_site_Å": 5.13, "film's_change": {"furthest_move": "Zn by 2.00 Å", "move_over_0.5_Å": "2 Zn and 2 O", "bonds_broken": "3 Zn–O", "bonds_made": "1 In–O and 2 Zn–O"}, "atoms_within_3.5_Å_xyz": "O 0.46 0.74 0.09; Zn -0.39 0.62 1.85; Ga 2.16 0.02 -0.42; In -2.23 -0.74 -0.60; O -1.04 -2.18 0.25; Ga 0.05 2.29 -0.85; Zn 0.76 -2.25 0.93; O -2.39 -0.11 1.37; O 0.02 -1.23 2.58; O -0.02 1.23 -2.58; O 2.43 -1.21 0.95; H -1.00 1.05 -2.50; O 1.90 -1.10 -1.90; O -2.47 0.53 -2.17; Zn 0.48 -0.56 -3.28", "its_own_atoms'_wavenumbers_cm⁻¹": [3422, 3047, 1298, 1006, 912, 816, 468, 413, 379, 350, 348, 282], "formation_energy_eV": {"r²SCAN": -1.22, "HSE06": -0.82, "DD-PBE0": -0.84, "HISS": -0.89, "HSE06, relaxed": -0.81}, "to_add_for_a_free_energy_eV": {"against": "0.01 bar of H₂O", "100 °C": 0.86}, "lowest_form_of_the_other_sort": {"it_is": "a whole molecule", "its_anions": [{"atom": "O", "its_metals_(and_how_many_O_each_has)": "Zn at 2.07 Å (4 O), Ga at 2.32 Å (5 O)", "Bader_charge_e": -1.31}], "hydrogen": [{"nearest_O_Å": 1.019, "next_O_Å": 1.55, "between_those_O_Å": 2.57, "nearest_O's_metals": "Zn at 2.07 Å (4 O), Ga at 2.32 Å (5 O)", "other_H_Å": 1.735, "Bader_charge_e": 0.63}, {"nearest_O_Å": 1.05, "next_O_Å": 1.46, "between_those_O_Å": 2.49, "nearest_O's_metals": "Zn at 2.07 Å (4 O), Ga at 2.32 Å (5 O)", "other_H_Å": 1.735, "Bader_charge_e": 0.64}], "from_the_chosen_site_Å": 2.93, "film's_change": {"furthest_move": "Zn by 1.73 Å", "move_over_0.5_Å": "1 Zn", "bonds_broken": "2 Zn–O", "bonds_made": "1 Zn–O"}, "atoms_within_3.5_Å_xyz": "O 0.00 0.00 0.00; H 0.33 0.60 -0.76; H -1.05 -0.06 0.07; Zn 0.45 -1.90 -0.68; Ga -0.04 1.41 1.85; O -2.43 -0.44 0.34; O 0.73 1.55 -1.91; O 0.41 -0.16 2.67; O -1.53 2.16 1.07; O 1.30 2.44 0.97; O 1.87 -2.15 0.73; O 1.70 -1.24 -2.06; Ga -0.81 1.00 -2.83; Ga 2.10 -0.95 2.19; In -0.36 3.14 -0.49; O -1.13 -2.86 -0.96; Zn -2.57 -1.45 -1.34; O -1.72 2.17 -1.78; O -1.70 -0.62 -2.87; Zn 3.14 -1.39 -0.68", "its_own_atoms'_wavenumbers_cm⁻¹": [2653, 2193, 1521, 1273, 1148, 997, 367, 304, 288], "formation_energy_eV": {"r²SCAN": -0.84, "HSE06": -0.49, "DD-PBE0": -0.52, "HISS": -0.58, "HSE06, relaxed": -0.49}, "to_add_for_a_free_energy_eV": {"against": "0.01 bar of H₂O", "100 °C": 0.83}}}], "two_hydroxyls_over_the_whole_molecule_eV": {"r²SCAN": -0.39, "HSE06": -0.33, "DD-PBE0": -0.33, "HISS": -0.31, "HSE06, relaxed": -0.33}, "notes": ["At charge 0, the film doesn't go back once the defect is undone, but in r²SCAN stays 0.17 eV over where it began.", "In the form of the other sort, the film doesn't go back once the defect is undone, but in r²SCAN stays 0.17 eV over where it began."], "note_on_the_runs": "A run of rough relaxations has up to four, with the time of all and the steps of the longest.", "run_times": ["rough r²SCAN relaxations of a search, in our DFT code, 50 runs (168 to 171 atoms): 93 to 2,874 s each on 4 vCPUs (AMD EPYC, Intel Xeon).", "relaxations with a learned potential, and not DFT (171 atoms): 8 s on one shared H100.", "r²SCAN relaxation and single point, in our DFT code, 4 runs (168 to 171 atoms): 275 to 640 s each on 8 vCPUs (Intel Xeon).", "single points in HSE06, DD-PBE0, HISS, with the search for lower states, in our DFT code, 2 runs (171 atoms): 46 to 61 s each on one H100.", "HSE06 relaxation and single point, in our DFT code, 2 runs (171 atoms): 25 to 36 s each on one H100.", "r²SCAN force constants by finite differences, in our DFT code, 3 runs (168 to 171 atoms): 175 to 2,049 s each on 8 vCPUs (AMD EPYC, Intel Xeon).", "the molecule H₂O in each method, with its modes, in our DFT code (3 atoms): 141 s on 8 vCPUs (AMD EPYC).", "rough r²SCAN relaxations of a search, in our DFT code (168 atoms): 8 s on one H200.", "r²SCAN relaxation and single point, in our DFT code (168 atoms): 15 s on one H200.", "single points in HSE06, DD-PBE0, HISS, with the search for lower states, in our DFT code (168 atoms): 44 s on one H200.", "HSE06 relaxation and single point, in our DFT code (168 atoms): 25 s on one H200.", "single points in r²SCAN, HSE06, DD-PBE0, HISS, with the search for lower states, in our DFT code (168 atoms): 123 s on one H200.", "single points in HSE06, with the search for lower states, in our DFT code (168 atoms): 35 s on one H200."]}